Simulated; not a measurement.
{"material": "amorphous Al₂Zr₂O₇ on monolayer MoTe₂", "family": "amorphous insulators on monolayer channels", "design": {"channel": "MoTe2", "host": "Zr", "guest": "Al", "share": 0.5, "nitrogen": 0}, "what": "one periodic stack of amorphous Al₂Zr₂O₇ and monolayer MoTe₂, with two interfaces", "formula": "Al28Mo12Zr28H8O102Te24", "method": "A stack is periodic, with one perfect trigonal prismatic sheet of 12 formula units between the two faces of a film of the insulator. The film was melted and quenched alone by the learned potential PET-MAD, with every mass set to 25 u, and four hydrogens on each face, which extra anions balance (two H₂O in an oxide). Restraints kept it within 21 Å, the anions apart, and each hydrogen on an anion near its face. That potential, with D3's dispersion, laid the sheet on the film and set the stack's height. Then r²SCAN+rVV10 relaxed its atoms for up to about eight steps at Γ, and r²SCAN at one other k-point lined up the sheet and the film's middle by the potentials at their atoms. The insulator's edges are medians over 6 cells of the glass alone, which PET-MAD quenched and r²SCAN relaxed. They are from PBE0 with 1/ε∞ of exact exchange, in one snapshot of PET-MAD's zero-point and 300 K vibrations. The sheet is cut from the 2H crystal, as r²SCAN+rVV10 relaxes that. Its edges are the free sheet's in HSE06, each moved as spin–orbit coupling moves r²SCAN's. The code is our DFT code, but for the crystal, the spin–orbit shifts and the glass's ε∞, which are VASP's.", "check_against_measurements": {"summary": "This method failed its check, against 20 barriers for holes by photoemission on MoS₂ and WS₂ of one or more layers. A change of insulator was 1.31 eV off (root mean square), where 0.5 was allowed and predicting no change gives 1.28. The values were 1.0 eV off, and the worst, one each of TiO₂ and ZnO, 2.5 eV. Three changes of channel on silica were 0.95 eV off, against 0.57. Six conduction edges by internal photoemission were from 0.4 eV too low to 1.4 eV too high. These figures are from before hydrogen was tethered to the anions in the melt. The channel's gap, which the barrier for electrons subtracts, is unchecked, as are the density, the permittivity and the bonds.", "properties": {}}, "caveats": ["The barriers rest on the dipoles of the film's faces, which the potential and the assumed amount of hydrogen set, and the standard errors leave that out. The potential feels no long-range field, and nothing keeps a film unpolarised. So a stack's barriers are for the film's middle, between faces whose own can differ by 2 eV. An insulator that is grown on a sheet may meet it quite differently, and its screening of the sheet's gap isn't included.", "A stack has a gap if r²SCAN gives it over 0.3 eV at its one k-point. The others are averaged in, and the mean is unsound if they are the majority.", "By our own rule, a cell is partly crystallised if its cations' strongest Bragg peak is over half a perfect crystal's. Glassy ones have 0.15 to 0.4 of it, and some lie between.", "The hybrid's gaps of these glasses can miss those of real films by about 2 eV either way. Silica's is 9.9 eV against a measured 8.9 (Afanas'ev and Stesmans, 2000).", "The quick quench leaves defects in some films, such as molecules of water, or silicon with under four anions."], "this_stack": {"electron_barrier_ev": 0.974, "hole_barrier_ev": 3.985, "r2scan_gap_at_one_k_point_ev": 1.496}, "mean_of_all_stacks": {"electron_barrier_ev": 1.435, "hole_barrier_ev": 3.525, "percent_with_a_gap": 100.0}, "partly_crystallised": false, "strongest_bragg_peak_of_the_cations": 0.18, "closest_pair_across_without_hydrogen": {"atoms": "Te–O", "angstrom": 3.11}, "hydrogens_on_no_anion": 0, "quench_ps": 13.8, "structure_from_learned_potential": {"lattice_angstrom": [[12.271, 0.0, 0.0], [-6.135, 10.627, 0.0], [0.0, 0.0, 26.515]], "sites_fractional": [["Mo", 0.1528, 0.6882, 0.0719], ["Te", 0.8188, 0.3563, 0.0048], ["Te", 0.82, 0.3551, 0.1403], ["Mo", 0.3212, 0.024, 0.072], ["Te", 0.9855, 0.6885, 0.0051], ["Te", 0.9877, 0.6892, 0.1402], ["Mo", 0.1526, 0.1883, 0.0716], ["Te", 0.8207, 0.8555, 0.0054], ["Te", 0.8201, 0.8555, 0.1401], ["Mo", 0.3196, 0.5238, 0.0705], ["Te", 0.9857, 0.1882, 0.0043], ["Te", 0.9875, 0.1892, 0.14], ["Mo", 0.4877, 0.855, 0.0717], ["Te", 0.1516, 0.5219, 0.0034], ["Te", 0.1542, 0.5223, 0.1394], ["Mo", 0.4863, 0.356, 0.0734], ["Te", 0.1538, 0.0215, 0.0041], ["Te", 0.1554, 0.0241, 0.1401], ["Mo", 0.6524, 0.6881, 0.0728], ["Te", 0.3208, 0.3551, 0.0042], ["Te", 0.3167, 0.3571, 0.1381], ["Mo", 0.8201, 0.0228, 0.0727], ["Te", 0.4885, 0.689, 0.0032], ["Te", 0.485, 0.6875, 0.1397], ["Mo", 0.6526, 0.1891, 0.0728], ["Te", 0.3205, 0.8559, 0.0042], ["Te", 0.3206, 0.8557, 0.1384], ["Mo", 0.8193, 0.5223, 0.0732], ["Te", 0.4875, 0.1917, 0.0054], ["Te", 0.4857, 0.1891, 0.141], ["Mo", 0.9882, 0.8563, 0.0729], ["Te", 0.6523, 0.5211, 0.0056], ["Te", 0.6523, 0.522, 0.1413], ["Mo", 0.9867, 0.3556, 0.0722], ["Te", 0.6538, 0.0232, 0.0046], ["Te", 0.6524, 0.0215, 0.14], ["O", 0.7679, 0.3482, 0.6706], ["O", 0.5158, 0.158, 0.5999], ["Zr", 0.8063, 0.0906, 0.7581], ["O", 0.4041, 0.6879, 0.2939], ["Zr", 0.7085, 0.7756, 0.7534], ["O", 0.3998, 0.9928, 0.5346], ["Al", 0.3483, 0.3859, 0.6948], ["O", 0.952, 0.8445, 0.3287], ["O", 0.8545, 0.5764, 0.7047], ["Zr", 0.2647, 0.2964, 0.5251], ["O", 0.8392, 0.3206, 0.3885], ["Al", 0.375, 0.0155, 0.4513], ["O", 0.9433, 0.3794, 0.8685], ["Al", 0.4201, 0.2569, 0.2891], ["Al", 0.4838, 0.1742, 0.7526], ["O", 0.3478, 0.8586, 0.4559], ["Al", 0.5623, 0.5956, 0.8541], ["O", 0.1642, 0.9458, 0.5616], ["O", 0.2857, 0.2122, 0.3301], ["O", 0.9308, 0.0833, 0.6208], ["O", 0.9793, 0.8258, 0.4928], ["Zr", 0.9485, 0.4024, 0.4577], ["Zr", 0.9665, 0.1099, 0.4499], ["O", 0.4171, 0.8704, 0.8317], ["Zr", 0.6158, 0.1671, 0.5284], ["O", 0.8671, 0.055, 0.3263], ["Zr", 0.2807, 0.1684, 0.4069], ["O", 0.614, 0.4872, 0.8342], ["O", 0.3576, 0.6444, 0.4055], ["Zr", 0.9747, 0.5284, 0.649], ["O", 0.5904, 0.9582, 0.3267], ["O", 0.3445, 0.6719, 0.7532], ["O", 0.872, 0.5623, 0.3357], ["O", 0.4422, 0.1278, 0.2826], ["Al", 0.5688, 0.5827, 0.5374], ["O", 0.022, 0.2913, 0.4524], ["O", 0.5636, 0.5816, 0.3862], ["O", 0.1046, 0.1134, 0.5011], ["O", 0.6873, 0.3041, 0.8587], ["Zr", 0.2691, 0.762, 0.7904], ["O", 0.3168, 0.0878, 0.7337], ["Zr", 0.7064, 0.753, 0.429], ["Zr", 0.0278, 0.4875, 0.7956], ["O", 0.4706, 0.0782, 0.8997], ["O", 0.2408, 0.029, 0.4627], ["O", 0.2777, 0.0083, 0.642], ["Al", 0.5287, 0.1802, 0.85], ["O", 0.2876, 0.4883, 0.6813], ["Zr", 0.5236, 0.7755, 0.3487], ["Al", 0.8658, 0.9167, 0.3461], ["O", 0.8319, 0.729, 0.7787], ["O", 0.5891, 0.3465, 0.742], ["Al", 0.5073, 0.3854, 0.7889], ["Zr", 0.6694, 0.5017, 0.3616], ["O", 0.6786, 0.6948, 0.6871], ["O", 0.8409, 0.2832, 0.2947], ["O", 0.1486, 0.3314, 0.5702], ["O", 0.1099, 0.152, 0.3947], ["O", 0.0686, 0.729, 0.6534], ["O", 0.0605, 0.7335, 0.4075], ["O", 0.1606, 0.6087, 0.4861], ["Zr", 0.811, 0.9403, 0.5684], ["O", 0.398, 0.5078, 0.8623], ["O", 0.7556, 0.1928, 0.5826], ["Al", 0.7467, 0.4711, 0.8518], ["O", 0.8906, 0.5473, 0.4865], ["Zr", 0.9531, 0.247, 0.5785], ["O", 0.8702, 0.5555, 0.5982], ["O", 0.8887, 0.8328, 0.6086], ["O", 0.8577, 0.5075, 0.8032], ["O", 0.8443, 0.9489, 0.726], ["O", 0.9836, 0.3515, 0.6445], ["O", 0.1974, 0.252, 0.6992], ["Al", 0.247, 0.1388, 0.6858], ["Zr", 0.1911, 0.5279, 0.5432], ["O", 0.8792, 0.2906, 0.7806], ["Zr", 0.2214, 0.6934, 0.4152], ["O", 0.1226, 0.5979, 0.2999], ["O", 0.6499, 0.916, 0.7768], ["O", 0.5526, 0.6616, 0.7966], ["O", 0.7141, 0.592, 0.5483], ["O", 0.5098, 0.1012, 0.6969], ["O", 0.4482, 0.4334, 0.5587], ["O", 0.2969, 0.8338, 0.7155], ["O", 0.59, 0.8338, 0.4232], ["Zr", 0.2854, 0.6644, 0.6784], ["O", 0.7288, 0.0959, 0.8375], ["Al", 0.6815, 0.9575, 0.4639], ["Zr", 0.3307, 0.53, 0.7991], ["O", 0.8126, 0.5566, 0.9056], ["O", 0.2945, 0.4735, 0.499], ["Al", 0.7075, 0.4359, 0.6978], ["Al", 0.8007, 0.2597, 0.8396], ["O", 0.6484, 0.3871, 0.4129], ["Al", 0.9455, 0.6957, 0.4573], ["O", 0.3526, 0.3106, 0.457], ["O", 0.6708, 0.6874, 0.8992], ["Al", 0.7903, 0.5031, 0.5395], ["Al", 0.9122, 0.6487, 0.7664], ["O", 0.5215, 0.1556, 0.4622], ["Zr", 0.5076, 0.3284, 0.5962], ["O", 0.3278, 0.8679, 0.2676], ["O", 0.407, 0.4255, 0.757], ["O", 0.6068, 0.1444, 0.3704], ["O", 0.7276, 0.0926, 0.6968], ["O", 0.5419, 0.1012, 0.795], ["O", 0.1467, 0.4017, 0.7782], ["O", 0.0845, 0.0121, 0.6758], ["O", 0.5607, 0.6202, 0.4768], ["O", 0.391, 0.2847, 0.6616], ["Zr", 0.4451, 0.0111, 0.3299], ["Zr", 0.0705, 0.8738, 0.6263], ["O", 0.6306, 0.4653, 0.647], ["O", 0.7857, 0.0842, 0.4253], ["Zr", 0.3942, 0.5092, 0.4288], ["Zr", 0.9673, 0.4623, 0.3325], ["O", 0.3591, 0.0551, 0.3861], ["Zr", 0.74, 0.6524, 0.6257], ["O", 0.2877, 0.4, 0.3766], ["O", 0.3852, 0.3068, 0.2328], ["O", 0.164, 0.5884, 0.6156], ["O", 0.8235, 0.6745, 0.4109], ["Al", 0.5733, 0.9772, 0.8142], ["O", 0.0728, 0.691, 0.7819], ["Al", 0.111, 0.969, 0.5026], ["O", 0.8861, 0.1018, 0.5252], ["Zr", 0.6684, 0.1711, 0.6502], ["O", 0.0621, 0.5143, 0.3978], ["O", 0.4454, 0.7601, 0.6507], ["O", 0.5548, 0.3886, 0.313], ["O", 0.3249, 0.8103, 0.3552], ["O", 0.4074, 0.7425, 0.5481], ["Al", 0.2805, 0.7194, 0.2967], ["O", 0.9762, 0.1742, 0.7211], ["O", 0.8775, 0.9301, 0.4142], ["Al", 0.1781, 0.2718, 0.3441], ["O", 0.445, 0.2344, 0.814], ["Zr", 0.0963, 0.3527, 0.7039], ["Al", 0.9484, 0.7221, 0.3606], ["O", 0.7018, 0.795, 0.3475], ["O", 0.1996, 0.5964, 0.8298], ["Al", 0.5251, 0.7786, 0.5953], ["O", 0.9951, 0.4075, 0.5377], ["O", 0.0721, 0.3016, 0.3125], ["O", 0.7587, 0.2733, 0.4783], ["Al", 0.428, 0.8716, 0.5131], ["O", 0.7428, 0.8708, 0.4974], ["Al", 0.3501, 0.9858, 0.6949], ["O", 0.5901, 0.9876, 0.5044], ["O", 0.6015, 0.6879, 0.5887], ["O", 0.6612, 0.9266, 0.5965], ["O", 0.3356, 0.1933, 0.5627], ["Al", 0.961, 0.0488, 0.6827], ["O", 0.6521, 0.3537, 0.5474], ["Al", 0.3331, 0.0504, 0.5775], ["Al", 0.6634, 0.2546, 0.4213], ["O", 0.0726, 0.5186, 0.717], ["Zr", 0.7627, 0.1271, 0.3514], ["H", 0.9984, 0.2226, 0.3031], ["H", 0.8505, 0.2663, 0.26], ["H", 0.3284, 0.8917, 0.233], ["H", 0.4104, 0.3943, 0.2358], ["H", 0.6779, 0.7647, 0.9104], ["H", 0.949, 0.418, 0.9007], ["H", 0.4191, 0.9911, 0.8901], ["H", 0.7936, 0.6236, 0.9097]]}, "structure_after_r2scan": {"lattice_angstrom": [[12.271, 0.0, 0.0], [-6.135, 10.627, 0.0], [0.0, 0.0, 26.515]], "sites_fractional": [["Mo", 0.1804, 0.7479, 0.0797], ["Te", 0.8664, 0.4315, 0.0189], ["Te", 0.8651, 0.4305, 0.1427], ["Mo", 0.3653, 0.1158, 0.0796], ["Te", 0.0289, 0.7633, 0.0092], ["Te", 0.032, 0.7657, 0.1513], ["Mo", 0.1825, 0.2491, 0.0805], ["Te", 0.8639, 0.9313, 0.0187], ["Te", 0.8655, 0.9321, 0.1425], ["Mo", 0.3653, 0.6167, 0.0793], ["Te", 0.0317, 0.2651, 0.0098], ["Te", 0.0323, 0.2646, 0.1518], ["Mo", 0.5496, 0.9324, 0.0796], ["Te", 0.1969, 0.5976, 0.0089], ["Te", 0.1994, 0.6, 0.1509], ["Mo", 0.5469, 0.4312, 0.0814], ["Te", 0.1978, 0.0984, 0.0093], ["Te", 0.1979, 0.0971, 0.1509], ["Mo", 0.6823, 0.7494, 0.0809], ["Te", 0.3655, 0.432, 0.0187], ["Te", 0.3643, 0.4352, 0.1405], ["Mo", 0.8655, 0.1145, 0.0806], ["Te", 0.5334, 0.7658, 0.0088], ["Te", 0.5312, 0.766, 0.1511], ["Mo", 0.683, 0.2492, 0.0801], ["Te", 0.3642, 0.9307, 0.0185], ["Te", 0.3657, 0.9326, 0.1392], ["Mo", 0.8652, 0.6132, 0.0811], ["Te", 0.5335, 0.2683, 0.0095], ["Te", 0.5315, 0.2638, 0.1515], ["Mo", 0.0466, 0.9309, 0.0799], ["Te", 0.6977, 0.5968, 0.0113], ["Te", 0.6982, 0.5983, 0.152], ["Mo", 0.0483, 0.4316, 0.0808], ["Te", 0.7003, 0.0999, 0.0091], ["Te", 0.6982, 0.0985, 0.1512], ["O", 0.7595, 0.3331, 0.6676], ["O", 0.5038, 0.1391, 0.5978], ["Zr", 0.8001, 0.0758, 0.7576], ["O", 0.3908, 0.6729, 0.2931], ["Zr", 0.6987, 0.7596, 0.7509], ["O", 0.3887, 0.9724, 0.5325], ["Al", 0.3367, 0.3701, 0.6918], ["O", 0.9457, 0.8367, 0.3296], ["O", 0.8445, 0.562, 0.7008], ["Zr", 0.2557, 0.2797, 0.5221], ["O", 0.8208, 0.3157, 0.388], ["Al", 0.366, 0.9933, 0.4516], ["O", 0.9359, 0.3677, 0.8658], ["Al", 0.4184, 0.2464, 0.2879], ["Al", 0.4741, 0.1595, 0.7524], ["O", 0.3395, 0.8369, 0.4549], ["Al", 0.5555, 0.586, 0.8509], ["O", 0.1522, 0.9284, 0.5611], ["O", 0.3024, 0.2077, 0.3374], ["O", 0.9202, 0.0639, 0.6183], ["O", 0.9629, 0.8078, 0.4937], ["Zr", 0.9361, 0.3884, 0.4559], ["Zr", 0.9594, 0.0965, 0.4455], ["O", 0.4116, 0.8503, 0.8297], ["Zr", 0.6054, 0.1498, 0.5265], ["O", 0.8518, 0.0351, 0.3268], ["Zr", 0.2629, 0.137, 0.4087], ["O", 0.6075, 0.4775, 0.8306], ["O", 0.346, 0.6299, 0.4039], ["Zr", 0.9626, 0.5077, 0.646], ["O", 0.5807, 0.9425, 0.3261], ["O", 0.3298, 0.6534, 0.7498], ["O", 0.854, 0.5548, 0.3338], ["O", 0.4368, 0.115, 0.2818], ["Al", 0.5549, 0.5632, 0.5345], ["O", 0.0085, 0.2758, 0.4489], ["O", 0.5422, 0.5637, 0.3821], ["O", 0.0993, 0.0968, 0.4956], ["O", 0.6811, 0.2949, 0.8543], ["Zr", 0.2614, 0.7474, 0.7893], ["O", 0.3082, 0.073, 0.7319], ["Zr", 0.6875, 0.7326, 0.4285], ["Zr", 0.0192, 0.4726, 0.7935], ["O", 0.4762, 0.097, 0.9059], ["O", 0.2277, 0.9983, 0.4633], ["O", 0.2689, 0.9889, 0.6404], ["Al", 0.5208, 0.1726, 0.8499], ["O", 0.2744, 0.4706, 0.6778], ["Zr", 0.5127, 0.7586, 0.3467], ["Al", 0.8519, 0.8993, 0.3463], ["O", 0.8228, 0.713, 0.7752], ["O", 0.5795, 0.3311, 0.7397], ["Al", 0.4986, 0.3731, 0.7865], ["Zr", 0.6549, 0.4892, 0.3589], ["O", 0.6697, 0.6789, 0.6846], ["O", 0.8726, 0.2754, 0.2983], ["O", 0.1357, 0.3103, 0.5662], ["O", 0.1003, 0.1319, 0.3905], ["O", 0.0655, 0.7096, 0.6517], ["O", 0.0445, 0.7163, 0.4073], ["O", 0.1446, 0.5862, 0.4835], ["Zr", 0.8016, 0.9179, 0.566], ["O", 0.3911, 0.4931, 0.8589], ["O", 0.7433, 0.1706, 0.5805], ["Al", 0.7407, 0.4618, 0.8484], ["O", 0.8777, 0.5303, 0.485], ["Zr", 0.9396, 0.2251, 0.5755], ["O", 0.8585, 0.5418, 0.5963], ["O", 0.8798, 0.8129, 0.6076], ["O", 0.8467, 0.4902, 0.7981], ["O", 0.8348, 0.9323, 0.7238], ["O", 0.9709, 0.3299, 0.6413], ["O", 0.1868, 0.2351, 0.697], ["Al", 0.2366, 0.1222, 0.6845], ["Zr", 0.1769, 0.5062, 0.5406], ["O", 0.8719, 0.2755, 0.7787], ["Zr", 0.2102, 0.6759, 0.413], ["O", 0.109, 0.5875, 0.3001], ["O", 0.6429, 0.9032, 0.7755], ["O", 0.5391, 0.645, 0.792], ["O", 0.7021, 0.5759, 0.5451], ["O", 0.5022, 0.0862, 0.6964], ["O", 0.4367, 0.4129, 0.5556], ["O", 0.2872, 0.8189, 0.7145], ["O", 0.5792, 0.8198, 0.4211], ["Zr", 0.269, 0.6487, 0.6761], ["O", 0.7208, 0.084, 0.8356], ["Al", 0.6742, 0.9433, 0.4618], ["Zr", 0.3213, 0.5144, 0.7969], ["O", 0.8176, 0.5487, 0.9002], ["O", 0.2809, 0.4533, 0.4955], ["Al", 0.6983, 0.4198, 0.6956], ["Al", 0.7927, 0.2479, 0.8379], ["O", 0.6285, 0.372, 0.4104], ["Al", 0.9308, 0.6794, 0.4571], ["O", 0.3357, 0.2921, 0.4519], ["O", 0.6678, 0.6889, 0.8914], ["Al", 0.7778, 0.4863, 0.538], ["Al", 0.9036, 0.6328, 0.7629], ["O", 0.5097, 0.1385, 0.4607], ["Zr", 0.4957, 0.3087, 0.5944], ["O", 0.3196, 0.8559, 0.2663], ["O", 0.3956, 0.4087, 0.7539], ["O", 0.5982, 0.1315, 0.3685], ["O", 0.7222, 0.0805, 0.6958], ["O", 0.5269, 0.084, 0.7962], ["O", 0.136, 0.3864, 0.7748], ["O", 0.0752, 0.9951, 0.6739], ["O", 0.543, 0.5972, 0.4737], ["O", 0.379, 0.2669, 0.6591], ["Zr", 0.4348, 0.9952, 0.3281], ["Zr", 0.0614, 0.8533, 0.626], ["O", 0.6194, 0.4467, 0.6447], ["O", 0.7764, 0.0718, 0.4233], ["Zr", 0.3719, 0.485, 0.4229], ["Zr", 0.9502, 0.4582, 0.3312], ["O", 0.3472, 0.0302, 0.3863], ["Zr", 0.7288, 0.6328, 0.6234], ["O", 0.2573, 0.3902, 0.3698], ["O", 0.3489, 0.2808, 0.2382], ["O", 0.1508, 0.5668, 0.6123], ["O", 0.8091, 0.6598, 0.411], ["Al", 0.5654, 0.9639, 0.8137], ["O", 0.063, 0.672, 0.7791], ["Al", 0.098, 0.9491, 0.5023], ["O", 0.8788, 0.0792, 0.522], ["Zr", 0.6598, 0.1543, 0.649], ["O", 0.0482, 0.4985, 0.3954], ["O", 0.4299, 0.743, 0.6482], ["O", 0.5591, 0.3809, 0.3058], ["O", 0.3109, 0.794, 0.3539], ["O", 0.3995, 0.7232, 0.5464], ["Al", 0.2683, 0.7066, 0.2946], ["O", 0.9674, 0.1572, 0.7186], ["O", 0.861, 0.9131, 0.4146], ["Al", 0.1795, 0.2494, 0.3382], ["O", 0.4363, 0.2229, 0.8119], ["Zr", 0.0851, 0.3358, 0.7014], ["Al", 0.9355, 0.7116, 0.3608], ["O", 0.6903, 0.7742, 0.3467], ["O", 0.1916, 0.5804, 0.8275], ["Al", 0.5148, 0.7583, 0.5946], ["O", 0.9812, 0.3873, 0.5358], ["O", 0.0705, 0.2242, 0.2927], ["O", 0.7461, 0.2592, 0.4768], ["Al", 0.4208, 0.8522, 0.5118], ["O", 0.7237, 0.8471, 0.4967], ["Al", 0.3421, 0.9709, 0.694], ["O", 0.5819, 0.9714, 0.5029], ["O", 0.586, 0.6634, 0.5876], ["O", 0.6535, 0.9049, 0.5955], ["O", 0.3256, 0.1742, 0.5595], ["Al", 0.9508, 0.0312, 0.6804], ["O", 0.6426, 0.3365, 0.547], ["Al", 0.3225, 0.0316, 0.5757], ["Al", 0.6513, 0.2433, 0.4192], ["O", 0.0598, 0.5004, 0.7132], ["Zr", 0.7547, 0.1159, 0.3495], ["H", 0.0038, 0.1358, 0.2929], ["H", 0.9356, 0.2593, 0.2817], ["H", 0.325, 0.8838, 0.2318], ["H", 0.3712, 0.3673, 0.2341], ["H", 0.6649, 0.7549, 0.9098], ["H", 0.9462, 0.4047, 0.8989], ["H", 0.398, 0.0212, 0.9123], ["H", 0.8021, 0.6152, 0.9104]]}, "definitions": "The barrier for holes is the channel's valence edge less the insulator's, and that for electrons is the insulator's conduction edge less the channel's. By our own rule, the glass's valence edge passes over one filled level for every 20 anions, which in oxides usually puts it 0.2 to 0.7 eV under the highest, and with nitrogen can put it further. Its conduction edge passes over up to as many empty levels that are spread over fewer than ten atoms.", "run_times": ["r²SCAN and HSE06 on the channel in our DFT code, 2 runs (3 to 12 atoms): 17 to 235 s each on 16 vCPUs (AMD EPYC, Intel Xeon).", "melt, quench and vibrations of the glass with PET-MAD, 6 runs (110 atoms): 1,083 to 4,447 s each on 4 vCPUs (AMD EPYC, Intel Xeon).", "r²SCAN relaxation of the glass in our DFT code, 6 runs (110 atoms): 102 to 348 s each on 16 vCPUs (AMD EPYC, Intel Xeon).", "levels of the glass in our DFT code, once with HSE06 and twice with dielectric-dependent PBE0, 6 runs (110 atoms): 188 to 1,112 s each on 16 vCPUs (AMD EPYC, Intel Xeon).", "melt and quench of the film with PET-MAD, 16 runs (166 atoms): 1,392 to 5,990 s each on 4 vCPUs (AMD EPYC, Intel Xeon).", "relaxation of the sheet on the film with PET-MAD and D3, 16 runs (202 atoms): 452 to 1,607 s each on 4 vCPUs (AMD EPYC).", "r²SCAN+rVV10 relaxation of the stack in our DFT code, 16 runs (202 atoms): 108 to 509 s each on 16 vCPUs (AMD EPYC, Intel Xeon)."]}